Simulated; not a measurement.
{"material": "amorphous Ga₄₄In₂₈Zn₁₇Sn₁₁ oxide", "family": "amorphous oxide semiconductors", "design": {"base": "Ga", "second": "In", "second_percent": 28, "third": "Zn", "third_percent": 17, "fourth": "Sn", "fourth_percent": 11}, "nominal_atomic_percent": {"Ga": 17.81, "In": 11.34, "O": 59.51, "Sn": 4.45, "Zn": 6.88}, "method": "One cell of this glass, which learned potentials quenched from the melt and DFT then relaxed. One cell's values scatter about the glass's. Springs kept the hot anions from pairing. So fast a quench leaves more disorder than a real glass has, and the composition may really crystallise or unmix. VASP then calculated the cells in r²SCAN+rVV10 at one k-point, without spin. A cell counts as relaxed if no force is over 0.15 eV/Å. A learned potential proposes how the ions follow a strain or a field, and directions in which it slides are pinned. That can leave one cell's modulus a fifth too high. The moduli are Voigt's averages, an upper bound. Neighbours are counted within 1.32 times the cation's usual distance to its three nearest anions, and their means are over the cations. The mean bond length averages each kind of bond's median. The formation energy is from the elements' crystals and molecules, whose runs had their own cutoff and k-meshes, with no correction. The electrons' responses are plain r²SCAN's. The spectrum is of independent electrons on a finer mesh, with the empty bands raised by HSE06's shift. Tauc's line is fitted where α is 30,000 to 200,000 per cm, and no gap is given where it ends well below the cells' lowest transitions. The index is at 633 nm, from ε∞ in a finite field, with that spectrum's dispersion.", "check_against_measurements": {"summary": "Against measurements on dense films and bulk glasses of oxides and oxynitrides, this method's mean error, and its root-mean-square error in a change, were: density 1% low and 5% (45 cases); Young's modulus 18% low and 21% (29 cases); index 1% high and 3% (34 cases); dielectric constant κ 3% low and 37% (76 cases); Tauc gap 13% low and 23% (31 cases, and 1 with no value). Over amorphous materials of all sorts, they were 1% high and 2% for 50 bond lengths, and 1% high and 13% for 53 coordination numbers. No formation energy or thermal conductivity was compared.", "properties": {"density": {"bar": "met", "least_change_taken_as_resolved": "12%"}, "Young's modulus": {"bar": "missed, with an error in a change of 21% (23% among films), against a bar of 11% and 64% for predicting no change", "least_change_taken_as_resolved": "26%"}, "refractive index": {"bar": "missed, with an error in a change of 4.1% among films, against a bar of 3.5% and 19% for predicting no change", "least_change_taken_as_resolved": "7%"}, "dielectric constant κ": {"bar": "missed, with an error in a change of 37% (45% among films), against a bar of 15% and 90% for predicting no change", "least_change_taken_as_resolved": "57%"}, "mean bond length": {"bar": "missed, with an error in a change of 2.7% among films, against a bar of 2% and 22% for predicting no change", "least_change_taken_as_resolved": "4%"}, "mean coordination number": {"bar": "missed, with an error in a change of 13% (15% among films), against a bar of 10% and 69% for predicting no change", "least_change_taken_as_resolved": "17%"}}}, "atoms_in_the_cell": {"Ga": 18, "In": 12, "O": 60, "Sn": 4, "Zn": 7}, "density_g_per_cm3": 6.156, "youngs_modulus_gpa": 106.108, "mean_coordination": 5.049, "mean_bond_length_angstrom": 2.023, "formation_energy_ev_per_atom": -1.836, "bulk_modulus_gpa": 108.81, "shear_modulus_gpa": 39.667, "failures": [], "structure_from_the_learned_potential": {"cubic_cell_side_angstrom": 10.718, "positions_angstrom": {"Ga": [[4.14, 6.428, 5.604], [6.601, 3.734, 9.724], [1.594, 4.733, 7.648], [7.499, 1.671, 7.906], [6.895, 7.122, 6.614], [5.717, 6.575, 0.683], [10.512, 6.229, 0.817], [7.063, 9.185, 4.804], [3.21, 9.607, 5.21], [5.751, 9.264, 10.3], [2.897, 9.792, 8.604], [0.281, 4.373, 3.088], [8.859, 0.572, 3.457], [6.513, 4.019, 6.113], [1.979, 9.984, 1.318], [10.004, 3.306, 10.495], [8.071, 0.823, 0.399], [1.095, 0.873, 4.303]], "In": [[5.651, 1.407, 4.826], [9.918, 2.67, 6.036], [3.129, 6.883, 2.621], [4.313, 6.481, 8.822], [1.02, 7.662, 9.219], [10.187, 9.344, 6.075], [7.753, 3.509, 3.095], [2.252, 4.556, 0.021], [2.949, 1.667, 7.144], [10.575, 0.238, 9.217], [8.214, 8.635, 1.745], [2.755, 3.627, 4.866]], "O": [[6.543, 10.248, 1.013], [0.597, 2.924, 4.174], [3.627, 0.3, 1.289], [1.326, 9.887, 5.152], [5.72, 8.372, 5.844], [2.938, 4.977, 8.856], [4.634, 7.799, 10.372], [7.171, 0.097, 4.023], [1.155, 0.565, 2.462], [3.056, 3.414, 2.811], [9.987, 0.765, 4.96], [3.748, 10.253, 6.887], [3.052, 7.764, 4.943], [1.443, 9.61, 10.3], [4.547, 10.346, 4.145], [7.739, 2.872, 5.157], [0.502, 6.277, 7.654], [8.493, 4.272, 9.965], [4.25, 2.315, 8.54], [2.803, 8.001, 8.225], [9.336, 1.422, 7.707], [1.512, 6.523, 0.244], [7.152, 5.709, 5.36], [7.243, 7.709, 0.174], [7.474, 7.922, 3.555], [1.382, 3.123, 6.772], [6.528, 5.172, 2.03], [8.016, 6.728, 8.031], [0.122, 4.341, 1.172], [8.45, 1.757, 2.085], [9.781, 6.846, 9.895], [7.124, 1.71, 9.76], [9.273, 4.814, 3.462], [2.723, 1.489, 5.043], [6.439, 0.793, 6.719], [4.493, 5.627, 3.948], [10.19, 9.037, 8.219], [10.4, 7.497, 4.982], [2.399, 2.5, 0.146], [9.495, 4.641, 6.525], [6.697, 9.173, 8.688], [5.059, 7.782, 2.213], [0.302, 4.167, 9.204], [6.987, 3.515, 7.839], [5.257, 6.119, 7.023], [3.873, 5.474, 1.148], [9.769, 7.233, 2.027], [5.867, 2.621, 3.097], [9.57, 9.773, 2.804], [5.317, 2.999, 0.395], [8.199, 8.775, 6.204], [1.474, 5.714, 3.466], [1.645, 0.394, 8.186], [4.842, 3.224, 5.681], [8.936, 9.895, 10.481], [2.612, 5.365, 6.066], [1.93, 8.563, 2.444], [4.419, 10.41, 9.531], [9.891, 1.546, 10.661], [5.848, 5.419, 9.897]], "Sn": [[9.464, 5.332, 8.396], [4.142, 1.552, 10.33], [4.841, 4.009, 2.15], [8.431, 8.337, 9.237]], "Zn": [[1.346, 6.671, 5.311], [2.391, 1.882, 1.99], [6.222, 6.518, 3.52], [9.113, 5.991, 5.0], [5.029, 9.84, 2.348], [0.151, 8.328, 3.207], [5.629, 9.886, 7.247]]}}, "structure_relaxed_by_dft": {"cubic_cell_side_angstrom": 10.687, "positions_angstrom": {"Ga": [[4.156, 6.436, 5.603], [6.584, 3.722, 9.702], [1.605, 4.695, 7.646], [7.468, 1.66, 7.874], [6.898, 7.108, 6.58], [5.694, 6.562, 0.69], [10.48, 6.216, 0.823], [6.956, 9.171, 4.779], [3.183, 9.573, 5.182], [5.745, 9.241, 10.272], [2.88, 9.773, 8.582], [0.282, 4.343, 3.083], [8.817, 0.584, 3.453], [6.464, 4.043, 6.11], [1.977, 9.947, 1.298], [9.98, 3.286, 10.475], [8.051, 0.815, 0.407], [1.085, 0.886, 4.275]], "In": [[5.6, 1.41, 4.815], [9.874, 2.659, 6.017], [3.116, 6.861, 2.654], [4.32, 6.455, 8.785], [1.037, 7.619, 9.177], [10.098, 9.36, 6.043], [7.72, 3.513, 3.103], [2.256, 4.542, 0.06], [2.971, 1.678, 7.095], [10.548, 0.233, 9.175], [8.202, 8.609, 1.75], [2.745, 3.664, 4.832]], "O": [[6.538, 10.226, 1.015], [0.555, 2.866, 4.149], [3.629, 0.291, 1.267], [1.306, 9.865, 5.125], [5.631, 8.302, 5.824], [2.932, 4.968, 8.868], [4.611, 7.787, 10.337], [7.12, 0.109, 3.993], [1.146, 0.555, 2.431], [3.022, 3.414, 2.774], [9.931, 0.738, 4.974], [3.724, 10.236, 6.854], [3.019, 7.728, 4.912], [1.458, 9.56, 10.237], [4.542, 10.296, 4.134], [7.701, 2.865, 5.151], [0.507, 6.252, 7.611], [8.468, 4.257, 9.958], [4.276, 2.333, 8.493], [2.819, 7.971, 8.172], [9.311, 1.405, 7.687], [1.517, 6.514, 0.258], [7.138, 5.701, 5.305], [7.23, 7.684, 0.179], [7.455, 7.911, 3.555], [1.377, 3.109, 6.726], [6.522, 5.159, 2.029], [7.999, 6.697, 8.008], [0.15, 4.323, 1.169], [8.422, 1.777, 2.078], [9.764, 6.817, 9.863], [7.082, 1.691, 9.731], [9.247, 4.805, 3.443], [2.739, 1.507, 4.99], [6.422, 0.764, 6.679], [4.483, 5.579, 3.946], [10.156, 9.008, 8.171], [10.366, 7.505, 4.991], [2.395, 2.48, 0.114], [9.461, 4.63, 6.486], [6.693, 9.146, 8.659], [5.049, 7.758, 2.219], [0.295, 4.134, 9.156], [6.995, 3.519, 7.82], [5.29, 6.035, 7.006], [3.866, 5.48, 1.159], [9.751, 7.212, 2.056], [5.834, 2.613, 3.097], [9.554, 9.764, 2.791], [5.3, 3.005, 0.403], [8.116, 8.737, 6.177], [1.497, 5.644, 3.54], [1.651, 0.437, 8.167], [4.803, 3.219, 5.681], [8.926, 9.851, 10.452], [2.64, 5.36, 6.098], [1.935, 8.534, 2.435], [4.425, 10.391, 9.479], [9.867, 1.523, 10.632], [5.839, 5.411, 9.867]], "Sn": [[9.429, 5.295, 8.361], [4.151, 1.562, 10.278], [4.824, 4.009, 2.157], [8.419, 8.297, 9.215]], "Zn": [[1.321, 6.653, 5.398], [2.395, 1.863, 1.967], [6.216, 6.495, 3.515], [9.097, 6.006, 4.956], [5.022, 9.815, 2.333], [0.172, 8.335, 3.226], [5.587, 9.849, 7.251]]}}, "run_times": ["melt and quench on the learned potential PET-MAD-S 1.6 (with VASP's single points, to correct its pressure), 6 runs (97 to 101 atoms): 2,196 to 3,384 s each on 16 vCPUs (AMD EPYC, Intel Xeon).", "r²SCAN+rVV10 relaxation in VASP, 6 runs (97 to 101 atoms): 719 to 6,039 s each on 16 vCPUs (AMD EPYC, Intel Xeon).", "r²SCAN response to a field in VASP, 4 runs (99 to 101 atoms): 1,200 to 2,883 s each on 16 vCPUs (AMD EPYC, Intel Xeon).", "r²SCAN+rVV10 force constants in VASP, 4 runs (99 to 101 atoms): 2,114 to 4,765 s each on 16 vCPUs (AMD EPYC).", "r²SCAN+rVV10 elastic constants in VASP, 6 runs (97 to 101 atoms): 3,080 to 8,803 s each on 16 vCPUs (AMD EPYC, Intel Xeon).", "HSE06 levels in VASP, 4 runs (99 to 101 atoms): 227 to 469 s each on 16 vCPUs (AMD EPYC, Intel Xeon).", "r²SCAN optical spectrum in VASP, 4 runs (99 to 101 atoms): 1,469 to 2,720 s each on 16 vCPUs (AMD EPYC, Intel Xeon)."]}